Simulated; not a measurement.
{"formula": "CrSnO4", "space_group": "P2_1/c", "property": "electronic permittivity and Born charges", "method": {"name": "HSE06 perturbation theory, with the ions held, on the structure from r²SCAN+U (U = 1 eV on Cr), in its magnetic order", "program": "dft", "known_error": "In our tests of HSE06 on 15 magnetic insulators, beside four in which it gave no value or didn't finish, the electronic permittivity was typically 6% from the measured one, and no crystal's mean error was much over 10%, except in two compounds of Eu, whose values were 20 and 51% too high."}, "notes": ["The indices and the reflectance, at normal incidence, hold well below the gap and above the vibrations, and the polarisability is by Clausius and Mossotti's relation. A single permittivity is a mean over directions, and the single index and the reflectance follow from the mean electronic permittivity. The principal indices are listed lowest first, and the birefringence is their spread.", "Tensors have x along a and y in the plane of a and b, and a Born tensor is that of the atom at its site's listed position, with a row for each direction of the field. An element's sites are numbered in the structure's order.", "The structure's stability wasn't tested in HSE06.", "The values leave out spin–orbit coupling.", "The remaining notes are on the crystal's structure and ground state.", "r²SCAN+U can choose the wrong magnetic order, or give one to a crystal that really has none."], "caution": "Some of these results are doubtful; see the notes after them.", "values": {"electronic_permittivity": 6.3, "refractive_index": 2.51, "principal_refractive_indices": [2.375, 2.552, 2.596], "birefringence": 0.222, "reflectance_below_the_gap": 0.185, "electronic_polarisability_Å3_per_formula_unit": 9.84, "electronic_permittivity_tensor": [[5.97, 0, -0.51], [0, 6.51, 0], [-0.51, 0, 6.41]], "born_charges_e": [{"site": "Cr", "mean": 5.72, "tensor": [[5.2, 0.64, -1.0], [1.3, 6.01, 0.1], [-0.61, -1.29, 5.96]]}, {"site": "Sn", "mean": 4.81, "tensor": [[5.42, 0.46, 0.79], [-0.28, 4.72, -1.05], [-0.04, 0.3, 4.3]]}, {"site": "O1", "mean": -2.8, "tensor": [[-2.33, 1.16, 0.6], [1.4, -3.13, -1.23], [0.73, -1.52, -2.93]]}, {"site": "O2", "mean": -2.47, "tensor": [[-2.98, -0.85, -0.5], [-0.79, -2.24, 0.21], [-0.41, 0.06, -2.2]]}]}, "structure": {"cell": {"a": 5.484, "b": 4.6, "c": 5.497, "beta": 111.43}, "sites": [["Cr", "2a", 0, 0, 0], ["Sn", "2d", 0.5, 0, 0.5], ["O", "4e", 0.1345, 0.2089, 0.3377], ["O", "4e", 0.339, 0.6743, 0.6371]], "relaxed_in": "r²SCAN+U (U = 1 eV on Cr)", "starting_structure": "a calculated one from the Alexandria database"}, "ground_state": {"method": "r²SCAN+U", "program": "dft", "energy_above_hull_meV_per_atom": 69, "magnetic_order": "ferromagnetic"}, "notes_on_the_results": {"notes": ["Where the gap without exact exchange is narrow or closed, as it is here, HSE06's electronic permittivity can be far off.", "The remaining notes are on the crystal's structure and ground state.", "In our tests on oxides of tetravalent or pentavalent Cr, so narrow a gap in r²SCAN with a U was typically a quarter of HSE06's. So it may be several times too narrow, though the only one that we could set against measurement was too wide."]}, "run_times": {"this_property": ["HSE06 single point (12 atoms, 64 k-points, spin-polarised): 1.9 min on 16 vCPUs (Intel Xeon).", "HSE06 DFPT permittivity and Born charges with their ground state (12 atoms, 64 k-points, further k-points of its own for the field's response, spin-polarised): 4.8 min on 32 vCPUs (Intel Xeon).", "Together these used 3.1 vCPU-hours."]}}